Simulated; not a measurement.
{"formula": "LiTl2CrCl6", "space_group": "P-3m1", "property": "band gap", "method": {"name": "HSE06, without phonons or spin–orbit coupling, but for the values that name the coupling", "program": "dft", "known_error": "In our tests on 44 magnetic insulators of 3d metals, HSE06 missed the measured gap, mostly an edge of absorption, by 0.7 eV on average, and was usually too wide."}, "notes": ["Whether the gap is direct is judged in the zone of the magnetic cell, which is twice as large as the crystal's primitive cell and folds its bands.", "Excitations within a partly filled d shell can absorb light far below this gap.", "That is with the moments along c, and is only an estimate, since a magnet's band edges may be other states in the two methods.", "The remaining notes are on the crystal's structure and ground state.", "r²SCAN+U+rVV10 can choose the wrong magnetic order, or give one to a crystal that really has none."], "structure": {"cell": {"a": 6.809, "c": 5.917}, "sites": [["Li", "1a", 0, 0, 0], ["Tl", "2d", "1/3", "2/3", 0.2791], ["Cr", "1b", 0, 0, 0.5], ["Cl", "6i", 0.162, 0.838, 0.7322]], "relaxed_in": "r²SCAN+U+rVV10 (U = 1 eV on Cr)", "starting_structure": "a calculated one, made by putting other elements into a structure from the Materials Project or the Crystallography Open Database and relaxing it with the learned potential PET-OMat"}, "values": {"band_gap_eV": 3.86, "gap_type": "direct", "least_direct_gap_eV": 3.86, "band_gap_with_spin_orbit_eV": 3.84, "sizes_of_the_largest_moments_within_atomic_spheres_μB": {"Cr": 2.75}}, "ground_state": {"method": "r²SCAN+U+rVV10", "program": "dft", "energy_above_hull_meV_per_atom": 0, "band_gap_eV": 2.84, "band_gap_with_spin_orbit_eV": 2.83, "magnetic_order": "antiferromagnetic"}, "notes_on_the_results": {"notes": ["The gap with spin–orbit coupling is HSE06's, less the 0.02 eV that the coupling takes from the gap in r²SCAN+U+rVV10 on this structure."]}, "run_times": {"this_property": ["HSE06 single point with band energies (20 atoms, 18 k-points, bands at 5 k-points, spin-polarised): 1.7 min on 16 vCPUs (Intel Xeon)."]}}